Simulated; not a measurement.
{"formula": "Co3InSnS2", "space_group": "R-3m", "property": "surface energy and band edges", "of": {"face": "(0 0 0 1)", "termination": "half a plane of In, with S at 0.73 Å beneath it as cut"}, "method": {"name": "r²SCAN on a slab, with HSE06 for the band edges that are marked so", "program": "dft", "known_error": "In our tests on ten faces, ionisation energies were on average 0.4 eV off in HSE06 and 0.8 in r²SCAN, and up to 1.1 and 1.7 too low (MgO), and seven faces' affinities 0.3 and 0.4 eV off on average, and up to 0.9 and 1.2; the surface energy is untested."}, "notes": ["The slab has no spin, so any moment that Co would take up at the face is left out.", "The band edges given are the crystal's own.", "The surface stress is rough: in our test on one face of a metal, it went from 0.8 to 1.9 N/m with the mesh and the thickness.", "The cut leaves half of one plane on each side, and a face that ends in a whole plane can have very different values.", "The cut breaks 12.6 Co–In (2.72 Å), 12.6 In–S (3.12 Å) and 8.4 Sn–S (2.99 Å) bonds per nm², for the two new faces together.", "The slab is bare and stoichiometric. A learned potential (PET-OMat) chose its cut and starting positions, from which r²SCAN relaxed it, with its middle held. A reconstruction may have been missed.", "The values leave out spin–orbit coupling.", "The remaining notes are on the crystal's structure and ground state.", "r²SCAN puts the magnetic metals Cr, Fe and Co too low in energy beside many of their compounds, so this crystal's energy above the hull may be too high."], "caution": "Some of these results are doubtful; see the notes after them.", "structure": {"cell": {"a": 5.252, "c": 13.528}, "sites": [["Co", "9d", 0.5, 0, 0.5], ["In", "3a", 0, 0, 0], ["Sn", "3b", 0, 0, 0.5], ["S", "6c", 0, 0, 0.279]], "relaxed_in": "r²SCAN", "starting_structure": "a calculated one from the Materials Project", "slab": {"atoms": 84, "thickness_A": 27.1, "surface_cell": {"a": 5.25, "b": 9.1, "gamma": 90.0}}}, "values": {"surface_energy_J_per_m2": 0.92, "ionisation_energy_eV": 4.71, "electron_affinity_eV": 4.45, "ionisation_energy_hse06_eV": 4.69, "electron_affinity_hse06_eV": 3.97, "work_function_eV": 4.64, "gap_at_face_eV": 0.0, "tensile_surface_stress_averaged_over_directions_N_per_m": 1.2, "outer_atoms_move_out_from_slab_middle_A": {"In": -0.11}}, "ground_state": {"method": "r²SCAN", "program": "dft", "energy_above_hull_meV_per_atom": 34, "magnetic_order": "none"}, "notes_on_the_results": {"notes": ["The face has states of its own at the Fermi level. Moments or a larger reconstruction could open a gap and lower the energy.", "HSE06 was run on a mesh that is coarse for a slab with no gap, so its band edges are less sure.", "Another cut of this face gives 0.98 J/m², as the mean of its two sides.", "The remaining notes are on the crystal's structure and ground state.", "In r²SCAN, a gap as narrow as this crystal's is often half the real one, or less."]}, "run_times": {"this_property": ["The learned potential PET-OMat, first guess at the structure, which DFT may not use (7 atoms): 10 s on 4 vCPUs (AMD EPYC).", "The learned potential PET-OMat, screening and relaxations of candidate slabs, 3 runs (at most 128 atoms): from 60 s (1 face) to 2.7 min (12 faces) on 16 vCPUs, summing to 5.1 min.", "r²SCAN single point, 18 runs: from 24 s (35 atoms, 16 k-points, cell with vacuum) to 6.3 min (112 atoms, 44 k-points, cell with vacuum) on 16 vCPUs (AMD EPYC), summing to 35 min.", "r²SCAN single point, 10 runs: from 8 s (7 atoms, 288 k-points) to 2.0 min (28 atoms, 121 k-points, cell with vacuum) on 4 vCPUs, summing to 8.3 min.", "r²SCAN single point (84 atoms, 24 k-points, cell with vacuum): 5 s on one H100 GPU.", "r²SCAN relaxation in a fixed cell, 2 runs (28 atoms, cell with vacuum, 4 steps): 36 s (25 k-points) and 5.3 min (49 k-points) on 4 vCPUs.", "r²SCAN relaxation in a fixed cell, 12 runs (cell with vacuum): from 42 s (28 atoms, 25 k-points, 5 steps) to 4.0 min (112 atoms, 21 k-points, 6 steps) on 16 vCPUs (AMD EPYC), summing to 19 min.", "HSE06 single point with band energies, 2 runs (7 atoms, 5×5×5 k-mesh): 18 s (bands at 5 k-points) and 32 s (bands at 3 k-points) on 16 vCPUs.", "HSE06 single point, 5 runs: from 13 s (7 atoms, 5×5×5 k-mesh) to 3.5 h (56 atoms, 8 k-points, cell with vacuum) on 16 vCPUs (AMD EPYC), summing to 5.8 h.", "r²SCAN single point with band energies, 2 runs (7 atoms, bands at 1 k-point): 6 s (6×6×6 k-mesh) and 8 s (5×5×5 k-mesh) on 4 vCPUs.", "r²SCAN single point with band energies, 3 runs (bands at 18 k-points, cell with vacuum): from 3.5 min (84 atoms, 24 k-points) to 6.6 min (112 atoms, 44 k-points) on 16 vCPUs (AMD EPYC), summing to 15 min.", "HSE06 single point, with its SCF unconverged (70 atoms, 8 k-points, cell with vacuum): 8.9 min on 32 vCPUs (AMD EPYC).", "HSE06 single point, unfinished (70 atoms, 8 k-points, cell with vacuum): 5.0 h on 32 vCPUs (AMD EPYC).", "Together these used 279 vCPU-hours and 5 s of an H100.", "These runs were for 5 cuts of its faces together."]}}